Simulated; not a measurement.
{"material": "amorphous SiO₂/largely crystalline HfO₂ with an oxide layer of 75% Ra and 25% Dy", "family": "dipole layers between amorphous silica and largely crystalline hafnia", "design": {"dopant": "Ra", "codopant": "Dy", "share": 25}, "added_cations_1e14_per_cm2": {"Dy": 1.81, "Ra": 5.44}, "method": "Learned potentials made this structure. NEP89 quenched the two films, and PET-MAD relaxed them, and then, with every mass set to 25 u, melted the middle of the stack at 5000 K, held it at 3200 K for 4.5 ps, cooled it to 1400 K in 9 ps and then to 100 K, and relaxed it. r²SCAN in our DFT code at 500 eV (PAW, Γ point, dipole correction) then relaxed it for up to 12 steps, towards 0.12 eV/Å. Atoms tagged 0 stayed where the potentials put them, and those tagged 2 moved as one body. The undoped stacks' and crystalline oxides' values were calculated beforehand in our DFT code, with the same PAW files. A threshold shift is the vacuum step of a blank, which is the same stack with a layer of HfO₂, less this stack's. The learned potential is poor for open 4f shells, so it melted Y in place of Dy, and only the DFT relaxation tells the two apart. There Dy is trivalent, with its 4f electrons held in the core, so their levels are left out of the gap.", "check_against_measurements": "This method missed its check: for six elements, differences between mean shifts were 0.32 V off, where 0.25 was allowed and predicting no change gives 0.44. That supports a large change's direction, and not its size. The other quantities are unchecked. Measured with Dy alone, in other stacks: about −0.25 V from a 1 nm cap, of which an unknown share reached the interface (Van Elshocht et al., Journal of Vacuum Science and Technology B 27, 209, 2009). No measured shift was compared for Ra.", "limits": "There is no silicon channel, gate metal or fixed charge, and the layer was put at the interface by hand. The potentials have no explicit long-range electrostatics. PET-MAD's energies favour large dipoles more than r²SCAN's do, so it probably exaggerates differences between layers. The slab's free faces can set its gap. The melt's height is fixed by an assumed volume for each oxide, which the added thickness mostly repeats.", "note": "This is one small glass. Its step scatters from glass to glass by 0.6 to 1.2 V, depending on the layer, so only the mean of many is a prediction. A state's shares are as our DFT code divides it among the atoms, and another division would give other shares.", "caution": "Some of these results are doubtful; see the notes after them.", "zero_of_the_shifts": "The blank only adds HfO₂ to HfO₂, which should shift nothing, yet its vacuum step lies 0.26 ± 0.05 V from that of the stack with no layer, for an unknown cause. So the zero of these shifts is unsure by about that much, and those from the blank were mostly more negative than the measured ones.", "threshold_shift_of_all_cells_V": {"mean": -1.025, "standard_error": 0.08, "cells": 124, "mean_from_the_stack_with_no_layer": -0.768}, "r2SCAN": {"vacuum_step_hafnia_less_silica_eV": -0.274, "slab_gap_eV": 3.547, "highest_filled_state_shares": {"O": 0.9, "Si": 0.0, "Hf": 0.02, "Dy": 0.03, "Ra": 0.06}, "lowest_empty_state_shares": {"O": 0.54, "Si": 0.02, "Hf": 0.07, "Dy": 0.03, "Ra": 0.35}, "threshold_shift_V": -1.58, "largest_force_left_eV_per_angstrom": 0.102, "dopants": {"Dy": {"effective_coordination_number": 5.67, "oxygen_bond_angstrom": 2.265, "share_of_its_oxygens_on_Si": 0.6, "share_of_its_oxygens_on_Hf": 0.5}, "Ra": {"effective_coordination_number": 5.65, "oxygen_bond_angstrom": 2.808, "share_of_its_oxygens_on_Si": 0.43, "share_of_its_oxygens_on_Hf": 0.73}}, "Si_O_Si_bridges": 42, "oxygens_on_one_Si": 12, "O_O_bonds": 0}, "structure_from_the_learned_potentials": {"cell_angstrom": [10.5, 10.5, 30.0], "elements": "O O O O O O O O O O Si O O Si O Si O Si Si Si O O Si O Si Si O O O O O O O O O Si Si Si Si O O O O Si Si Si Si O O O O O O Si O Si Si Si O Si Si O O O Si O O O O O O O Hf O O Hf O O O Hf Hf O Hf O Hf Hf Hf Hf O Hf O O Hf O O O Hf Hf Hf O O O O O O O O O O O O Hf Hf O Hf Hf O O O Hf O O Hf O O O O O Hf O O O O O O Hf O O Hf O O O O Hf O Dy Ra Ra Ra Dy O O O Ra O Ra O O O O Ra", "tags": "00000010100110011001011100111000000101111111001101010010101110101011111111121122221111221121212211222221111222121122121111112121212212212211222211111111111111111", "positions_angstrom": [[5.554, 1.892, 6.271], [6.562, 4.452, 5.763], [10.26, 9.547, 7.709], [0.335, 1.472, 8.828], [4.855, 10.169, 7.636], [3.696, 0.195, 5.295], [6.473, 2.538, 13.186], [0.95, 10.071, 5.382], [5.326, 5.735, 12.884], [6.982, 8.707, 7.737], [5.445, 3.518, 6.566], [5.808, 7.892, 11.767], [4.348, 1.892, 11.808], [2.313, 3.588, 6.199], [0.058, 5.784, 7.974], [3.42, 7.007, 9.404], [7.841, 2.17, 15.388], [0.138, 5.9, 6.36], [1.889, 1.726, 8.431], [5.287, 9.405, 11.429], [4.656, 7.613, 8.541], [2.523, 8.296, 9.754], [4.84, 6.845, 14.073], [1.406, 6.783, 14.494], [2.177, 0.62, 5.755], [10.296, 10.442, 9.037], [8.173, 3.908, 9.547], [1.817, 0.958, 12.302], [8.869, 0.445, 12.369], [8.821, 9.131, 5.678], [3.919, 3.954, 6.108], [5.776, 3.847, 8.156], [0.394, 7.495, 6.01], [2.238, 0.575, 7.364], [6.264, 9.827, 5.495], [5.933, 1.55, 12.072], [7.304, 8.705, 6.123], [3.058, 0.935, 11.307], [0.837, 5.707, 9.343], [6.114, 7.515, 14.772], [9.488, 2.376, 11.082], [6.344, 5.578, 10.265], [3.946, 6.357, 10.785], [7.177, 3.305, 16.377], [7.601, 5.665, 6.206], [6.919, 4.729, 8.959], [8.499, 1.07, 10.918], [5.966, 10.424, 12.518], [7.612, 5.646, 7.828], [2.411, 5.85, 8.887], [9.173, 5.46, 5.759], [8.788, 0.193, 9.605], [2.057, 3.175, 7.747], [10.387, 9.056, 6.166], [0.48, 9.684, 10.309], [5.102, 0.3, 6.152], [5.44, 6.338, 11.364], [5.566, 8.991, 8.502], [0.312, 4.394, 10.118], [2.081, 8.038, 13.81], [9.339, 3.951, 10.672], [7.103, 7.134, 5.669], [3.752, 9.924, 11.363], [1.957, 2.213, 5.333], [1.218, 8.307, 10.691], [1.336, 4.87, 5.849], [5.887, 9.587, 9.948], [1.392, 8.4, 12.302], [4.237, 5.954, 15.275], [0.423, 6.939, 10.351], [2.766, 1.464, 9.784], [6.951, 1.579, 10.81], [5.04, 3.42, 18.765], [1.657, 2.906, 17.049], [6.275, 6.987, 18.963], [1.401, 7.202, 23.172], [9.574, 8.95, 14.036], [10.414, 4.185, 19.429], [8.401, 5.836, 24.648], [10.151, 4.537, 24.277], [4.903, 1.953, 23.175], [4.903, 5.834, 24.645], [10.008, 5.834, 20.535], [8.43, 1.669, 21.015], [1.416, 2.768, 19.057], [8.11, 7.864, 18.79], [6.649, 9.786, 24.274], [6.654, 4.54, 24.275], [6.677, 1.942, 19.096], [6.732, 0.6, 20.519], [6.65, 8.313, 22.883], [2.981, 7.007, 19.093], [1.4, 1.951, 23.177], [3.498, 1.876, 18.843], [1.4, 8.642, 24.698], [8.399, 0.584, 24.652], [4.48, 8.239, 19.258], [8.489, 3.078, 19.451], [10.149, 9.788, 24.276], [3.152, 3.063, 22.891], [10.151, 3.063, 22.889], [8.398, 8.643, 24.695], [4.904, 3.393, 24.702], [4.742, 8.272, 17.25], [8.275, 7.086, 20.895], [4.835, 7.039, 21.03], [1.319, 6.647, 21.094], [4.898, 0.584, 24.647], [10.151, 8.313, 22.885], [3.151, 8.314, 22.885], [5.126, 9.825, 20.331], [8.4, 7.201, 23.17], [3.172, 5.744, 20.614], [1.835, 9.479, 14.531], [4.9, 7.202, 23.171], [3.152, 4.537, 24.278], [1.623, 1.624, 20.826], [1.402, 5.832, 24.646], [4.657, 5.058, 17.649], [6.581, 5.604, 20.585], [8.382, 4.533, 20.902], [4.874, 4.493, 20.575], [0.258, 10.331, 13.321], [9.932, 7.081, 18.91], [8.402, 3.394, 24.702], [7.901, 9.72, 19.393], [10.148, 5.784, 22.69], [8.437, 3.443, 17.406], [8.401, 1.951, 23.177], [5.015, 1.768, 21.094], [1.4, 3.391, 24.705], [3.143, 0.535, 22.691], [6.863, 4.409, 18.986], [3.151, 5.786, 22.691], [10.147, 0.535, 22.692], [3.452, 0.667, 20.5], [4.9, 8.642, 24.698], [6.648, 0.536, 22.691], [5.875, 6.472, 16.75], [2.824, 9.692, 19.226], [1.398, 0.583, 24.65], [6.653, 5.785, 22.688], [6.654, 3.064, 22.888], [3.149, 9.789, 24.276], [8.913, 4.625, 12.058], [8.851, 2.766, 13.464], [3.086, 10.44, 16.742], [9.149, 6.346, 14.106], [4.371, 3.438, 14.518], [10.126, 2.497, 16.358], [7.696, 7.574, 16.876], [2.559, 4.347, 19.388], [10.319, 1.198, 14.604], [1.968, 5.818, 16.995], [3.7, 7.874, 13.539], [7.482, 9.853, 15.048], [10.148, 1.723, 18.635], [6.844, 4.809, 15.774], [9.919, 4.0, 14.829], [5.694, 2.7, 16.792], [10.489, 10.005, 20.277]]}, "structure_after_r2SCAN": {"cell_angstrom": [10.5, 10.5, 30.0], "elements": "O O O O O O O O O O Si O O Si O Si O Si Si Si O O Si O Si Si O O O O O O O O O Si Si Si Si O O O O Si Si Si Si O O O O O O Si O Si Si Si O Si Si O O O Si O O O O O O O Hf O O Hf O O O Hf Hf O Hf O Hf Hf Hf Hf O Hf O O Hf O O O Hf Hf Hf O O O O O O O O O O O O Hf Hf O Hf Hf O O O Hf O O Hf O O O O O Hf O O O O O O Hf O O Hf O O O O Hf O Dy Ra Ra Ra Dy O O O Ra O Ra O O O O Ra", "tags": "00000010100110011001011100111000000101111111001101010010101110101011111111121122221111221121212211222221111222121122121111112121212212212211222211111111111111111", "positions_angstrom": [[5.554, 1.892, 6.271], [6.562, 4.452, 5.763], [10.26, 9.547, 7.709], [0.335, 1.472, 8.828], [4.855, 10.169, 7.636], [3.696, 0.195, 5.295], [6.538, 2.442, 13.276], [0.95, 10.071, 5.382], [5.309, 5.706, 12.87], [6.982, 8.707, 7.737], [5.445, 3.518, 6.566], [5.796, 7.867, 11.691], [4.4, 1.878, 11.817], [2.313, 3.588, 6.199], [0.058, 5.784, 7.974], [3.416, 6.999, 9.395], [8.043, 2.068, 15.392], [0.138, 5.9, 6.36], [1.889, 1.726, 8.431], [5.323, 9.397, 11.408], [4.656, 7.613, 8.541], [2.535, 8.304, 9.713], [4.967, 6.834, 14.087], [1.565, 6.825, 14.559], [2.177, 0.62, 5.755], [10.296, 10.442, 9.037], [8.18, 3.938, 9.568], [1.841, 0.933, 12.195], [8.93, 0.42, 12.36], [8.821, 9.131, 5.678], [3.919, 3.954, 6.108], [5.776, 3.847, 8.156], [0.394, 7.495, 6.01], [2.238, 0.575, 7.364], [6.264, 9.827, 5.495], [5.978, 1.524, 12.123], [7.304, 8.705, 6.123], [3.124, 0.942, 11.267], [0.841, 5.711, 9.347], [6.324, 7.43, 14.693], [9.512, 2.369, 11.058], [6.309, 5.568, 10.239], [3.914, 6.334, 10.777], [7.375, 3.185, 16.381], [7.601, 5.665, 6.206], [6.919, 4.729, 8.959], [8.527, 1.061, 10.934], [5.995, 10.386, 12.523], [7.612, 5.646, 7.828], [2.408, 5.85, 8.856], [9.173, 5.46, 5.759], [8.793, 0.196, 9.598], [2.057, 3.175, 7.747], [10.387, 9.056, 6.166], [0.49, 9.668, 10.295], [5.102, 0.3, 6.152], [5.411, 6.312, 11.36], [5.566, 8.991, 8.502], [0.311, 4.405, 10.124], [2.212, 8.063, 13.831], [9.343, 3.954, 10.709], [7.103, 7.134, 5.669], [3.795, 9.923, 11.301], [1.957, 2.213, 5.333], [1.26, 8.309, 10.696], [1.336, 4.87, 5.849], [5.933, 9.598, 9.927], [1.528, 8.365, 12.289], [4.402, 5.981, 15.334], [0.449, 6.958, 10.328], [2.818, 1.488, 9.745], [6.98, 1.574, 10.844], [5.269, 3.299, 18.765], [1.926, 2.701, 17.014], [6.536, 6.816, 18.943], [1.684, 7.013, 23.165], [9.722, 8.895, 13.976], [10.716, 4.048, 19.394], [8.683, 5.647, 24.641], [10.434, 4.348, 24.27], [5.186, 1.764, 23.168], [5.186, 5.644, 24.637], [10.282, 5.683, 20.507], [8.696, 1.503, 21.01], [1.687, 2.595, 19.03], [8.355, 7.698, 18.762], [6.932, 9.597, 24.267], [6.936, 4.351, 24.268], [6.946, 1.761, 19.077], [7.011, 0.431, 20.493], [6.932, 8.124, 22.875], [3.269, 6.827, 19.069], [1.683, 1.762, 23.169], [3.774, 1.704, 18.832], [1.682, 8.453, 24.69], [8.682, 0.395, 24.645], [4.717, 8.112, 19.233], [8.76, 2.907, 19.436], [10.432, 9.598, 24.268], [3.435, 2.874, 22.884], [10.434, 2.874, 22.882], [8.681, 8.454, 24.687], [5.187, 3.204, 24.694], [5.049, 8.205, 17.257], [8.549, 6.919, 20.883], [5.104, 6.89, 21.025], [1.592, 6.477, 21.087], [5.18, 0.395, 24.64], [10.434, 8.124, 22.878], [3.434, 8.125, 22.878], [5.399, 9.672, 20.327], [8.683, 7.012, 23.163], [3.446, 5.586, 20.591], [1.976, 9.525, 14.502], [5.183, 7.013, 23.163], [3.435, 4.348, 24.27], [1.906, 1.474, 20.821], [1.684, 5.643, 24.638], [4.918, 4.928, 17.628], [6.853, 5.446, 20.574], [8.673, 4.378, 20.872], [5.146, 4.349, 20.585], [0.366, 10.293, 13.295], [10.198, 6.935, 18.88], [8.685, 3.205, 24.695], [8.163, 9.545, 19.387], [10.431, 5.595, 22.682], [8.655, 3.313, 17.402], [8.684, 1.762, 23.17], [5.296, 1.607, 21.094], [1.683, 3.202, 24.698], [3.426, 0.346, 22.684], [7.106, 4.231, 19.01], [3.434, 5.597, 22.684], [10.429, 0.346, 22.685], [3.733, 0.515, 20.484], [5.183, 8.452, 24.691], [6.931, 0.346, 22.684], [6.082, 6.383, 16.725], [3.099, 9.55, 19.205], [1.681, 0.394, 24.642], [6.935, 5.596, 22.68], [6.936, 2.875, 22.881], [3.432, 9.6, 24.268], [8.952, 4.597, 12.113], [8.971, 2.727, 13.498], [3.467, 10.465, 16.714], [9.275, 6.314, 14.298], [4.493, 3.477, 14.656], [10.35, 2.384, 16.327], [7.954, 7.433, 16.844], [2.868, 4.152, 19.383], [10.423, 1.172, 14.535], [2.1, 5.691, 17.025], [3.84, 7.894, 13.577], [7.62, 9.828, 14.996], [10.395, 1.597, 18.62], [7.039, 4.679, 15.76], [10.138, 3.906, 14.854], [5.91, 2.562, 16.816], [10.742, 9.84, 20.281]]}, "notes_on_the_results": {"known_limit": "Where our DFT code holds a lanthanide's 4f shell in the core, it uses pslibrary's PAW files with an added f projector. That projector was set by agreement with VASP, so a repeat in VASP isn't wholly independent. "}, "run_times": ["melt and quench of 2 cells with the learned potential PET-MAD, 64 runs (161 atoms): 2,037 to 5,938 s each on 4 vCPUs (AMD EPYC, Intel Xeon).", "r²SCAN relaxation in our DFT code, 127 runs (161 atoms): 320 to 2,757 s each on 16 vCPUs (AMD EPYC, Intel Xeon).", "HSE06 single point in our DFT code, 4 runs (161 atoms): 553 to 1,303 s each on 16 vCPUs (AMD EPYC, Intel Xeon)."]}